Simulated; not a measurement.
{"formula": "SrMoO4", "space_group": "I4_1/a", "property": "the elastic constants, and the bulk, shear and Young's moduli, in a hybrid", "method": {"name": "small strains in a hybrid, starting from the crystal as relaxed in HSEsol", "program": "dft", "run_in": "HSEsol", "as_run": ["The DFT code strained the relaxed crystal in HSEsol. Its stresses are corrected for a coarse k-mesh by runs of r²SCAN."], "in_general": "The crystal is strained slightly along each independent direction, in the hybrid that relaxed it and its own magnetic order. Each cell's atoms are relaxed on a coarse k-mesh, and r²SCAN's change of stress on a fine one corrects for that, except in a magnetic or correlated insulator, or where a strain nearly closes r²SCAN's gap. The moduli are Hill's means at 0 K. The DFT code relaxes the crystal and each strained cell's atoms, and gives the stresses. Our own scripts combine them and fit the constants."}, "notes": ["The DFT code strained the relaxed crystal in HSEsol. Its stresses are corrected for a coarse k-mesh by runs of r²SCAN."], "values": {"bulk_modulus_in_GPa": 75, "shear_modulus_in_GPa": 36, "Young's_modulus_in_GPa": 94}, "structure": {"origin_choice": 2, "cell": {"a": 5.362, "c": 11.837}, "sites": [["Sr", "4a", 0, 0.25, 0.125], ["Mo", "4b", 0, 0.25, 0.625], ["O", "16f", 0.1386, 0.0146, 0.7067]], "relaxed_in": "HSEsol", "starting_structure": "a measured one from the Crystallography Open Database"}, "notes_on_the_results": {"notes": ["Elastic constants in GPa (atoms relaxed under strains of about 1%, x along a and y in the plane of a and b): C₁₁ = 127, C₁₂ = 63.5, C₁₃ = 47.1, C₃₃ = 110, C₄₄ = 36.3, C₆₆ = 47.2, C₁₆ = −13.9.", "A polycrystal, by Hill's mean: bulk modulus 75.1 GPa, shear modulus 36.4 GPa, Young's modulus 94.1 GPa, Poisson's ratio 0.29.", "Held at the hybrid's lattice and not its own, and with its atoms relaxed, r²SCAN gives a bulk modulus of 85.1 GPa and a shear modulus of 38.3 GPa."]}, "run_times": {"this_calculation": ["r²SCAN relaxation in a fixed cell for the elastic constants, 5 runs (12 atoms, 128 k-points): from 11 s (5 steps) to 42 s (6 steps) on 16 vCPUs, summing to 1.9 min.", "HSEsol relaxation in a fixed cell for the elastic constants, 4 runs (12 atoms, 16 k-points): from 25 s (2 steps) to 2.7 min (6 steps) on 16 vCPUs (AMD EPYC), summing to 5.8 min.", "r²SCAN single point for the elastic constants, 8 runs (12 atoms): from 2 s (16 k-points) to 15 s (128 k-points) on 4 vCPUs, summing to 48 s.", "Together these used 2.1 vCPU-hours."]}}